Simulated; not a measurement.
{"formula": "InSCl", "space_group": "P2_1/c", "property": "one free layer's structure and bands, and the energy to peel it off the crystal", "method": {"name": "r²SCAN+rVV10, with HSE06 for the gap that is marked so", "program": "dft", "known_error": "In our tests its exfoliation energies lay within the wide scatter of measurements for three crystals and 35% under the one measurement for a fourth, the gaps of 11 monolayers were on average a fifth narrower than tunnelling spectra give on a substrate (which itself narrows them), and the ionisation energies of three dichalcogenides were within 0.15 eV of the usual values on a substrate, so that with the narrow gaps their affinities came out 0.4 to 0.6 eV too large, while wide-gap BN's ionisation energy was 1.5 eV too small. Those tests were all without HSE06."}, "notes": ["X lies along the layer's a, and Y along its b.", "The layer's values leave out spin–orbit coupling.", "The shortest contact between the crystal's layers is Cl–Cl.", "The layer was relaxed with about 14 Å of vacuum between its images, keeping its symmetry, and wasn't tested for distortions or unstable vibrations. Its cell is converged to about 0.3% by its stress, with any steps made between relaxations in fixed cells.", "The space group and the ground state are the bulk crystal's, as are the sizes of the errors in the later notes, though their warnings about the method hold for the layer too.", "The remaining notes are on the crystal's structure and ground state.", "The gap in r²SCAN+rVV10 is typically 20 to 30% too narrow, by our tests."], "caution": "Some of these results are doubtful; see the notes after them.", "values": {"exfoliation_energy_meV_per_Å2": 13.4, "exfoliation_energy_meV_per_atom": 55, "layer_band_gap_eV": 3.42, "layer_gap_is_direct": null, "layer_least_direct_gap_eV": 3.47, "layer_least_direct_gap_at": "Γ", "layer_band_gap_hse06_eV": 4.03, "layer_ionisation_energy_eV": 7.39, "layer_electron_affinity_eV": 3.96, "layer_magnetic_order": "none", "layer_thickness_between_outermost_nuclei_Å": 3.06, "layer_strain_when_freed_percent": {"least": -0.2, "greatest": -0.1}, "layer_spacing_in_the_crystal_Å": 5.95, "shortest_contact_between_layers_Å": 3.7}, "structure": {"free_layer": {"layer_group_in_its_standard_setting": "p2_1/b11", "cell": {"a": 6.7, "b": 7.335, "gamma": 90.0}, "columns": ["element", "x", "y", "height_Å"], "atoms": [["In", 0.2779, 0.6266, -0.16], ["In", 0.7779, 0.8734, -0.16], ["In", 0.2221, 0.1266, 0.16], ["In", 0.7221, 0.3734, 0.16], ["S", 0.1114, 0.878, -1.403], ["S", 0.6114, 0.622, -1.403], ["S", 0.3886, 0.378, 1.403], ["S", 0.8886, 0.122, 1.403], ["Cl", 0.079, 0.3773, -1.529], ["Cl", 0.579, 0.1227, -1.529], ["Cl", 0.421, 0.8773, 1.529], ["Cl", 0.9211, 0.6227, 1.529]], "relaxed_in": "r²SCAN+rVV10"}, "bulk_crystal": {"cell": {"a": 6.441, "b": 7.345, "c": 6.714, "beta": 112.4}, "sites": [["In", "4e", -0.0274, 0.1265, 0.2681], ["S", "4e", 0.2346, 0.622, 0.9741], ["Cl", "4e", 0.256, 0.1225, 0.0156]], "relaxed_in": "r²SCAN+rVV10", "starting_structure": "a calculated one, made by putting other elements into a structure from the Materials Project or the Crystallography Open Database and relaxing it with the learned potential PET-OMat"}}, "ground_state": {"method": "r²SCAN+rVV10", "program": "dft", "energy_above_hull_meV_per_atom": 0, "magnetic_order": "none"}, "notes_on_the_results": {"notes": ["The layer's gap comes out indirect, with its valence top at Γ and its conduction bottom at X, but by under 0.1 eV, too little for the method to settle.", "In HSE06, by the DFT code, at the same positions and without spin–orbit coupling, the layer's gap is 4.03 eV, direct or nearly so. The crystal's gap in HSE06 is 3.44 eV.", "The remaining notes are on the crystal's structure and ground state.", "The crystal's relaxation moved far from the starting structure.", "Learned potentials relaxed some other structures of this formula and put them higher, and DFT didn't calculate them, so one may still be lower."]}, "run_times": {"this_property": ["r²SCAN+rVV10 single point, 6 runs (12 atoms): from 9 s (60 k-points) to 15 s (12 k-points, cell with vacuum) on 4 vCPUs (AMD EPYC), summing to 79 s.", "r²SCAN+rVV10 single point, 3 runs (12 atoms, 60 k-points): 5 to 9 s each on 16 vCPUs (AMD EPYC), summing to 21 s.", "r²SCAN+rVV10 relaxation in a fixed cell, 4 runs (12 atoms, 12 k-points, cell with vacuum, 4 steps): 8 to 12 s each on 16 vCPUs (AMD EPYC), summing to 41 s.", "r²SCAN+rVV10 single point with band energies, 3 runs (12 atoms, 12 k-points, cell with vacuum): from 12 s (bands at 26 k-points) to 41 s (bands at 50 k-points) on 16 vCPUs, summing to 69 s.", "HSE06 single point with band energies (12 atoms, 9 k-points, bands at 3 k-points, cell with vacuum): 10 s on 32 vCPUs (AMD EPYC).", "HSE06 single point with band energies (12 atoms, 45 k-points, bands at 2 k-points): 17 s on 16 vCPUs (AMD EPYC).", "Together these used 50 vCPU-minutes."]}}